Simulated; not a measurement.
{"formula": "CsNaCoCl4", "space_group": "P2_1/m", "property": "relaxed structure and formation energy", "method": {"name": "r²SCAN+U+rVV10 (U = 2.3 eV on Co)", "program": "dft", "known_error": "On oxides and halides with a U in our tests, it missed measured formation enthalpies by 0.03 eV per atom and volumes by 2% on average. Its competing phases and elements may have used any of our builds. Put on one zero, their energies agreed within 0.13 meV per atom in nine of ten, but about one magnetic run in fifty ended in another state."}, "notes": ["A learned potential took the relaxation's first steps, and DFT finished it. No distortion of lower symmetry was looked for, except any that an order of spins or orbitals brings, so the crystal may be unstable against one.", "The hull is built from a list of measured and predicted phases of these elements, in the same method. Most of those were relaxed by a learned potential and then loosely by DFT, which in a few left the potential's cell as it was.", "The energies of the metals with a U, and of O₂, F₂ and Cl₂, each have a shift that is fitted to measured formation enthalpies.", "A label such as Cl1 counts that element's sites, in the structure's order.", "The formation energy is relative to bcc Cs, bcc Na, Co's fitted energy and Cl₂'s fitted energy.", "Our list of phases has no other structure of this formula, so none was compared.", "Its gap is called direct or indirect in the zone of the magnetic cell, which is twice as large as the crystal's primitive cell and folds its bands.", "In our tests on five chlorides and bromides, the gap in r²SCAN with a U was up to 1.5 eV too narrow.", "r²SCAN+U+rVV10 can choose the wrong magnetic order, or give one to a crystal that really has none."], "caution": "Some of these results are doubtful; see the notes after them.", "structure": {"cell": {"a": 6.514, "b": 6.978, "c": 9.195, "beta": 109.31}, "sites": [["Cs", "2e", 0.2441, 0.25, 0.4373], ["Na", "2e", 0.2865, 0.25, 0.9537], ["Co", "2e", 0.7137, 0.25, 0.8283], ["Cl", "2e", 0.8883, 0.25, 0.651], ["Cl", "2e", 0.9527, 0.25, 0.0686], ["Cl", "4f", 0.48, -0.0022, 0.7906]], "relaxed_in": "r²SCAN+U+rVV10 (U = 2.3 eV on Co)", "before_relaxation": {"source": "a calculated one from the Alexandria database", "space_group": "P2_1/m", "cell": {"a": 6.789, "b": 7.248, "c": 9.254, "beta": 108.17}, "sites": [["Cs", "2e", 0.2354, 0.25, 0.433], ["Na", "2e", 0.2896, 0.25, 0.955], ["Co", "2e", 0.7213, 0.25, 0.8277], ["Cl", "2e", 0.8965, 0.25, 0.6559], ["Cl", "2e", 0.9493, 0.25, 0.0613], ["Cl", "4f", 0.4996, 0.0074, 0.7921]]}}, "values": {"formation_energy_eV_per_atom": -1.701, "energy_above_hull_meV_per_atom": 50, "band_gap_eV": 3.67, "gap_is_direct": true, "least_direct_gap_eV": 3.67, "density_g_per_cm3": 3.0, "volume_Å3_per_atom": 28.17, "magnetic_order": "antiferromagnetic", "kind_of_order_is_decided_in_this_method": true, "net_moment_μB_per_formula_unit": 0.0, "dimensions_of_bonding": 3, "is_polar": false, "nearest_neighbours_Å": {"Co–Cl": 2.24, "Na–Cl": 2.71, "Cs–Cl": 3.29}, "neighbours": {"Cs": "9 Cl at 3.29 to 4.00 Å and 1 Co at 3.87 Å", "Na": "6 Cl at 2.71 to 3.11 Å [NaCl₆ trigonal prism]", "Co": "4 Cl (1 at 2.24 and 3 at 2.28 Å) [CoCl₄ tetrahedron, angles 101 to 111°]", "Cl1": "1 Co at 2.28 Å, 1 Na at 3.11 Å and 4 Cs (1 at 3.50, 2 at 3.62 and 1 at 4.00 Å)", "Cl2": "1 Co at 2.24 Å, 1 Na at 2.71 Å and 1 Cs at 3.29 Å", "Cl3": "1 Co at 2.28 Å, 2 Na at 2.86 and 2.91 Å and 2 Cs at 3.57 and 3.62 Å"}, "shortest_distances_of_other_pairs_Å": {"Na–Co": 3.35}, "lowest_mixture_of_other_formulas": [{"formula": "CsCoCl3", "space_group": "P6_3/mmc", "share_of_atoms": 0.714, "formation_energy_eV_per_atom": -1.615, "structure_is_from": "the Materials Project"}, {"formula": "NaCl", "space_group": "Fm-3m", "share_of_atoms": 0.286, "formation_energy_eV_per_atom": -2.091, "structure_is_from": "the Materials Project"}], "energy_above_that_mixture_meV_per_atom": 50}, "notes_on_the_results": {"notes": ["The lowest orders that were compared lie within 1 meV per magnetic atom of each other, so in this method the crystal would order only below about 10 K, if at all, unless other pairs of spins couple more strongly.", "Through its 6 Cl, Na shares edges with 2 Na and 2 Co, and corners with 2 Co. Through its 4 Cl, Co shares edges with 2 Na, and corners with 2 Na. That count leaves out Cs.", "Occupations of the d shells' natural orbitals, out of 1 for each spin, with U = 2.3 eV on Co: Co, majority 1.00 × 4, 0.99 and minority 0.99 × 2, 0.12 × 2, 0.10.", "The electrons with a U may settle in several states, and this is the lowest that a search found in this cell."]}, "run_times": {"relaxation_and_ground_state": ["The learned potential PET-OMat, first guess at the structure, which DFT may not use (14 atoms): 6 s on 4 vCPUs (AMD EPYC).", "r²SCAN+U+rVV10 single point, 8 runs (14 atoms, 24 k-points): from 10 s (light settings) to 20 s (spin-polarised) on 4 vCPUs (AMD EPYC), summing to 1.8 min.", "r²SCAN+U+rVV10 single point, 14 runs (spin-polarised): from 7 s (28 atoms, 12 k-points, light settings) to 91 s (28 atoms, 60 k-points) on 16 vCPUs, summing to 4.6 min.", "r²SCAN+U+rVV10 search for the lowest filling of the orbitals (14 atoms, 6 k-points, spin-polarised, light settings): 71 s on 4 vCPUs (AMD EPYC).", "r²SCAN+U+rVV10 search for the lowest filling of the orbitals (28 atoms, 9 k-points, spin-polarised, light settings): 16 s on 16 vCPUs (AMD EPYC).", "r²SCAN+U+rVV10 relaxation (14 atoms, 24 k-points, spin-polarised, 6 steps): 16 s on 16 vCPUs (Intel Xeon).", "r²SCAN+U+rVV10 single point with band energies, 2 runs (28 atoms, 60 k-points, spin-polarised): 56 s (bands at 69 k-points) and 93 s (bands at 46 k-points) on 16 vCPUs.", "Together these used 2.2 vCPU-hours."]}}